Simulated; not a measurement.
{"formula": "LiTl3Mo2O8", "space_group": "P6_3mc", "property": "Raman spectrum", "method": {"name": "harmonic modes at Γ, from force constants, Born charges and Raman tensors by perturbation theory in r²SCAN, with Placzek's formula for a powder's areas at 532 nm and 300 K, off resonance", "program": "The DFT code, with our own scripts for the modes, their symmetries and their areas", "known_error": "In our tests on 40 insulators, half of 110 measured Raman lines were met within 1.4%, and nine in ten within 7%; the line of largest area was the one that is measured strongest in 8 of 10 crystals (whose spectra we took from memory), and no efficiency was set against a measured one."}, "notes": ["Strongest means of largest area. Widths aren't calculated, and a narrow line may stand taller.", "Only a few kinds of bond are examined in naming a mode's motion, so it may also stretch others.", "Polar modes are given at their transverse frequencies, with only the Raman area that is scattered within about 15 cm⁻¹ of those. Their longitudinal and oblique waves scatter at other frequencies, and are left out of the lines, the total and the shares.", "The vibrations are calculated without spin–orbit coupling, which can shift them with such heavy atoms.", "Stability away from Γ wasn't calculated.", "The remaining notes are on the crystal's structure and ground state.", "In a wide-gap oxide of Ti, V, Nb, Ta, Mo or W, the gap in r²SCAN is typically 0 to 15% below the measured edge of absorption, by our tests.", "With spin–orbit coupling a gap in r²SCAN is usually too narrow, so it needn't be nearer the real one than the gap without."], "caution": "Some of these results are doubtful; see the notes after them.", "structure": {"cell": {"a": 6.007, "c": 15.779}, "sites": [["Li", "2b", "1/3", "2/3", 0], ["Tl", "2a", 0, 0, 0.1021], ["Tl", "2a", 0, 0, 0.3575], ["Tl", "2b", "1/3", "2/3", 0.199], ["Mo", "2b", "1/3", "2/3", 0.5023], ["Mo", "2b", "1/3", "2/3", 0.7724], ["O", "2b", "1/3", "2/3", 0.391], ["O", "2b", "1/3", "2/3", 0.8824], ["O", "6c", 0.1711, 0.8289, 0.7366], ["O", "6c", 0.4932, 0.5068, 0.5421]], "relaxed_in": "r²SCAN", "starting_structure": "a measured one from the Crystallography Open Database"}, "values": {"lines_allowed_by_symmetry": 38, "strongest_line_cm-1": 323, "strongest_line_percent_of_area": 16, "strongest_line_efficiency_1e-9_per_cm_per_sr": 160, "total_efficiency_1e-9_per_cm_per_sr": 1000, "lines": [{"frequency_cm-1": 7, "symmetry": "E2", "area_percent_of_strongest": null, "kinetic_energy_and_motion": "Tl 77%"}, {"frequency_cm-1": 22, "symmetry": "E1", "area_percent_of_strongest": null, "kinetic_energy_and_motion": "Tl 63%, Mo 18%, O 17%"}, {"frequency_cm-1": 29, "symmetry": "E2", "area_percent_of_strongest": null, "kinetic_energy_and_motion": "Tl 56%, Mo 23%, O 20%"}, {"frequency_cm-1": 32, "symmetry": "E2", "area_percent_of_strongest": null, "kinetic_energy_and_motion": "Tl 64%, Mo 21%"}, {"frequency_cm-1": 35, "symmetry": "A1", "area_percent_of_strongest": null, "kinetic_energy_and_motion": "Tl 87%"}, {"frequency_cm-1": 38, "symmetry": "E1", "area_percent_of_strongest": null, "kinetic_energy_and_motion": "Tl 55%, Mo 24%, O 20%"}, {"frequency_cm-1": 46, "symmetry": "E1", "area_percent_of_strongest": null, "kinetic_energy_and_motion": "Tl 97%"}, {"frequency_cm-1": 48, "symmetry": "E2", "area_percent_of_strongest": null, "kinetic_energy_and_motion": "Tl 82%"}, {"frequency_cm-1": 60, "symmetry": "A1", "area_percent_of_strongest": 7, "kinetic_energy_and_motion": "Tl 40%, Mo 38%, O 22%; shifts MoO₄ groups"}, {"frequency_cm-1": 76, "symmetry": "E2", "area_percent_of_strongest": 2, "kinetic_energy_and_motion": "Mo 44%, O 42%; shifts MoO₄ groups"}, {"frequency_cm-1": 77, "symmetry": "A1", "area_percent_of_strongest": 12, "kinetic_energy_and_motion": "Tl 97%"}, {"frequency_cm-1": 78, "symmetry": "E1", "area_percent_of_strongest": 6, "kinetic_energy_and_motion": "O 45%, Mo 44%; shifts MoO₄ groups"}, {"frequency_cm-1": 96, "symmetry": "E1", "area_percent_of_strongest": 1, "kinetic_energy_and_motion": "O 89%; turns MoO₄ groups"}, {"frequency_cm-1": 107, "symmetry": "E2", "area_percent_of_strongest": "<1", "kinetic_energy_and_motion": "O 94%; turns MoO₄ groups"}, {"frequency_cm-1": 113, "symmetry": "A1", "area_percent_of_strongest": 1, "kinetic_energy_and_motion": "Mo 62%, O 27%; shifts MoO₄ groups"}, {"frequency_cm-1": 119, "symmetry": "E2", "area_percent_of_strongest": 8, "kinetic_energy_and_motion": "O 93%; turns MoO₄ groups"}, {"frequency_cm-1": 128, "symmetry": "E1", "area_percent_of_strongest": 35, "kinetic_energy_and_motion": "O 94%; turns MoO₄ groups"}, {"frequency_cm-1": 289, "symmetry": "E1", "area_percent_of_strongest": 75, "kinetic_energy_and_motion": "O 88%; bends MoO₄ groups"}, {"frequency_cm-1": 292, "symmetry": "E2", "area_percent_of_strongest": 80, "kinetic_energy_and_motion": "O 90%; bends MoO₄ groups"}, {"frequency_cm-1": 295, "symmetry": "E2", "area_percent_of_strongest": 28, "kinetic_energy_and_motion": "O 89%; bends MoO₄ groups"}, {"frequency_cm-1": 299, "symmetry": "E1", "area_percent_of_strongest": "<1", "kinetic_energy_and_motion": "O 92%; bends MoO₄ groups"}, {"frequency_cm-1": 310, "symmetry": "E1", "area_percent_of_strongest": 1, "kinetic_energy_and_motion": "O 82%, Mo 16%; bends MoO₄ groups"}, {"frequency_cm-1": 310, "symmetry": "E2", "area_percent_of_strongest": 22, "kinetic_energy_and_motion": "O 82%, Mo 15%; bends MoO₄ groups"}, {"frequency_cm-1": 323, "symmetry": "E1", "area_percent_of_strongest": 100, "kinetic_energy_and_motion": "O 89%; bends MoO₄ groups"}, {"frequency_cm-1": 325, "symmetry": "E2", "area_percent_of_strongest": 2, "kinetic_energy_and_motion": "O 90%; bends MoO₄ groups"}, {"frequency_cm-1": 332, "symmetry": "A1", "area_percent_of_strongest": 7, "kinetic_energy_and_motion": "O 84%; bends MoO₄ groups"}, {"frequency_cm-1": 349, "symmetry": "A1", "area_percent_of_strongest": 17, "kinetic_energy_and_motion": "O 81%; bends MoO₄ groups"}, {"frequency_cm-1": 437, "symmetry": "E1", "area_percent_of_strongest": 7, "kinetic_energy_and_motion": "Li 86%"}, {"frequency_cm-1": 438, "symmetry": "E2", "area_percent_of_strongest": "<1", "kinetic_energy_and_motion": "Li 86%"}, {"frequency_cm-1": 513, "symmetry": "A1", "area_percent_of_strongest": "<1", "kinetic_energy_and_motion": "Li 89%"}, {"frequency_cm-1": 781, "symmetry": "E2", "area_percent_of_strongest": 8, "kinetic_energy_and_motion": "O 77%, Mo 23%; stretches Mo–O antisymmetrically"}, {"frequency_cm-1": 781, "symmetry": "E1", "area_percent_of_strongest": 3, "kinetic_energy_and_motion": "O 77%, Mo 23%; stretches Mo–O antisymmetrically"}, {"frequency_cm-1": 807, "symmetry": "E1", "area_percent_of_strongest": 13, "kinetic_energy_and_motion": "O 79%, Mo 21%; stretches Mo–O antisymmetrically"}, {"frequency_cm-1": 807, "symmetry": "E2", "area_percent_of_strongest": "<1", "kinetic_energy_and_motion": "O 79%, Mo 21%; stretches Mo–O antisymmetrically"}, {"frequency_cm-1": 837, "symmetry": "A1", "area_percent_of_strongest": 12, "kinetic_energy_and_motion": "O 79%, Mo 21%; stretches Mo–O antisymmetrically"}, {"frequency_cm-1": 866, "symmetry": "A1", "area_percent_of_strongest": 61, "kinetic_energy_and_motion": "O 88%; stretches Mo–O"}, {"frequency_cm-1": 912, "symmetry": "A1", "area_percent_of_strongest": 87, "kinetic_energy_and_motion": "O 100%; stretches Mo–O symmetrically"}, {"frequency_cm-1": 964, "symmetry": "A1", "area_percent_of_strongest": 37, "kinetic_energy_and_motion": "O 92%; stretches Mo–O"}], "optical_modes_by_where_symmetry_allows_them": {"Raman": "14E2", "Raman and infrared": "11A1 + 13E1", "neither Raman nor infrared": "2A2 + 12B1 + 2B2"}, "mean_electronic_permittivity": 3.95}, "ground_state": {"method": "r²SCAN", "program": "dft", "energy_above_hull_meV_per_atom": 0, "magnetic_order": "none"}, "notes_on_the_results": {"notes": ["Its lines under 50 cm⁻¹ aren't counted among the strongest, in the shares or in the efficiencies. They lie close to the laser's own line, and their areas go nearly as the inverse square of an unsure frequency. As calculated, and in percent of the strongest line above 50 cm⁻¹, those areas are 10 at 7, 128 at 22, 20 at 29, 26 at 32, 27 at 35, 7 at 38, 8 at 46 and 283 at 48 cm⁻¹.", "The line at 912 cm⁻¹ is 87% as strong as the strongest, so a small error could make them change places.", "For the three strongest lines above 50 cm⁻¹, the sites with at least 15% of the kinetic energy are: O2 (37%) and O3 (33%) in the E1 line at 323 cm⁻¹; O4 (70%) and O1 (30%) in the A1 line at 912 cm⁻¹; O3 (89%) in the E2 line at 292 cm⁻¹. An element's sites are numbered in the structure's order.", "The lowest frequency is too near zero to tell whether the crystal would distort, since for such a vibration a real one under 20 cm⁻¹ can't be told from an imaginary one."]}, "run_times": {"this_property": ["r²SCAN DFPT Γ-point phonons, permittivity and Born charges with their ground state (28 atoms, 32 k-points, further k-points of its own for the field's response): 86 s on 16 vCPUs (AMD EPYC).", "r²SCAN DFPT Raman tensors and χ⁽²⁾ with their ground state (28 atoms, 9 k-points, 32-point k-mesh for the density and further k-points of its own for the field's response): 3.3 min on 16 vCPUs (Intel Xeon).", "Together these used 75 vCPU-minutes."]}}